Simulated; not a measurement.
{"title": "A matched pair for the selective deposition of Ru: Ru(tmm)(CO)₃, with no inhibitor, on hydroxylated Si and on SiO₂", "precursor": "Ru(tmm)(CO)₃ [tricarbonyl(trimethylenemethane)ruthenium]", "co-reactant": "H₂ [hydrogen]", "series": ["Selective deposition: Ru(tmm)(CO)₃ [tricarbonyl(trimethylenemethane)ruthenium], with no inhibitor, on two surfaces. The first is each member in turn, and the second is amorphous SiO₂ with 4.1 OH per nm²", "Selective deposition: each precursor, with no inhibitor, on two surfaces. The first is Si(100)-(2×1), with one OH and one H on each dimer, and every OH on the same side of the row, and the second is amorphous SiO₂ with 4.1 OH per nm²"], "method": "Plane-wave PAW DFT, on periodic slabs. Learned potentials quenched any glass and proposed the poses and paths, and r²SCAN+rVV10 refined the lowest, so it gives the structures, bond lengths and charges. The other functionals' energies are single points on those structures, with hybrids only where the slab has a gap. A lower pose or path may exist, and only a few sorts of first reaction were searched.", "known_errors": "Such calculations failed our test of whether they predict a measured selectivity. A kinetic rule, which we fixed beforehand, turned their energies into a call of growth on one surface, on the other, or with no selectivity. It was right for 22 of 50 published cases (44%), where always saying “no selectivity” is right for 25. Of the 25 selective cases it got 6 and had 3 backwards, and it called 9 of the other 25 selective. Where all the functionals agreed it was right for 19 of 38. On 24 further cases it got 11, as does that same guess. This tests the slabs, the energies and that rule together, and says nothing of any one energy's accuracy. The simpler comparisons of rates that are given here weren't tested themselves, and neither they nor the methods' agreement should be read as a forecast of whether or where a film grows. Each surface is one small, ideal patch, which is taken to stay as it is. A rate is that of the most reactive site that was found, however scarce, so a face with few such sites can seem as reactive as one with many. Steps, grain boundaries, dirt, later reactions, the precursor's decomposition in the gas and the growth of nuclei are left out, so a ratio of first steps' rates isn't a film's selectivity. This method's transition states missed our check against measurements: r²SCAN+rVV10 put 18 of 19, mostly of small molecules on silicon and metals, lower against the gas than experiments do, and was off by 0.38 eV on average (76% of their mean size, or 3.7 decades in a rate at 250 °C), and rev-vdW-DF2 by 0.30 eV (59%). A second check judged r²SCAN+rVV10's mean errors by pass marks that we fixed beforehand. Its measurements are mostly of small molecules, and its desorptions mostly of weakly bound ones, near 200 K. The 55 free-energy barriers to desorption from metals were 22% off, mostly too high, which passes, but is no better than guessing one value for all (rev-vdW-DF2 was 30% off, mostly too low, and misses). Without Au and Ag r²SCAN+rVV10's error is 32%, which would miss. The 31 on bare oxides and graphite were 18% off, which passes (rev-vdW-DF2 was 29% off, and misses). The 20 prefactors of desorption were 1.5 decades off, mostly too high, which only just passes, but is no better than guessing one value for all. The 16 free-energy barriers to a first reaction on metals were 26% off, mostly too low, which misses (rev-vdW-DF2 was 26% off, mostly too low, and misses). The 14 free-energy barriers to a layer's decomposition on metals were 51% off, mostly too high, which misses, and is no better than guessing one value for all (rev-vdW-DF2 was 50% off, and misses). The worst was four times too high, in a perfect layer that left its fragments no free site, and 3 more layers gave no value. The 10 chances that a precursor reacts at a collision were 4.2 decades off, too high in 8, which misses, and is no better than guessing one value for all (rev-vdW-DF2 was 4.0 decades off, too high in 8, and misses). About half of those references are our estimates from the dose that saturates a face, whereas the calculation is for its best site. The 12 chances that H₂ or CH₄ reacts at a collision with a metal were 1.6 decades off, too high in 12, which passes (rev-vdW-DF2 was 1.0 decades off, too high in 10, and passes). The 43 full layers' densities were 27% off, which misses. On metals the outcome was right for 42 of 43 molecules that react on heating, and 18 of 27 that leave whole, which misses. Another 5 of its slowest cases hadn't ended. No rate was checked for a precursor of Mo, Ru or Hf, on a native oxide, or for any precursor on a layer. The SiO₂ slab isn't in its lowest form. The values here count from the slab as it was prepared, unless they say otherwise.", "definitions": "Energies are electronic ones, in eV, with no zero-point term. A binding energy, a top and a reaction energy count from the surface and the molecule apart, and are negative where they lie lower. A reaction's top is its highest saddle, or what stands in for one, and its products may lie higher still. Its barrier is that top above the whole molecule's bound state, as it's given. No barrier was searched between that state and the gas or a path's start, so the desorption barrier is taken as the binding's size. A reaction's values are those of the site where its path was followed, and its product may lie lower at another. A table of the fastest reaction's rates takes each method's own fastest at each temperature. A star marks what is bound to the surface, and ·H a molecule or ligand that has taken up a hydrogen.", "rates": {"about": "Rates are by transition-state theory, from each named method's energies on r²SCAN+rVV10's structures, with a value for each temperature. The spread is the range of the methods' logarithms. rev-vdW-DF2 and optB88-vdW are close kin, so their agreement shows little. Gases are ideal, with their translation, rigid rotation, symmetry number and spin. Calculated vibrations are r²SCAN+rVV10's harmonic ones, of the whole molecule and of the surface's light atoms that it engages. A small imaginary one counts as real, and any under 50 cm⁻¹ is raised to that. Estimated vibrations come from a rule of ours, which turns a gas's rigid motions into soft vibrations and is fitted to calculated ones, so their prefactors are only typical ones. On 919 calculated states, most of them outside that fit, it misses the free energy's thermal part by 12% on average (about 13-fold in a rate at 280 °C), and by far more with bulky ligands, so it's shifted to match a like calculated state where there is one. Where H₂ meets a precursor's fragment, the estimate for a top or an added product is instead the median of the like calculated ones, which misses those by 7% on average. Every site is taken to cover 0.2 nm², to match the calculated one, to ignore its neighbours and to trap each molecule that strikes it while it's empty. Desorption follows from that by detailed balance. “At once” marks a constant over kT/h, about 10¹³ s⁻¹, where this theory fails and no spread is given. A reaction's rate is how fast an unreacted site is converted for good, if that were its only reaction. A product can fall back until its by-product leaves, or until a further step uses it up, which is assumed to take a second. Only the time that a site spends unreacted is counted, so a rate can exceed that step's. The rate includes the wait for a molecule, so it can't exceed the collisions, and methods that all reach that limit may still differ on the barrier. Tunnelling, other conformers and a weakly bound molecule's free gliding are left out, so the spread isn't the whole error. These are single steps on an ideal face, and not rates of growth.", "celsius": [150, 250, 350], "pressures_Pa": {"precursor": 10, "co-reactant": 100}}, "surfaces": {"hydroxylated Si": {"is": "Si(100)-(2×1), with one OH and one H on each dimer, and every OH on the same side of the row", "slab's_band_edges_from_the_vacuum_eV": {"r²SCAN+rVV10": {"highest_filled": -4.92, "lowest_empty": -3.38}, "HSE06-D3(BJ)": {"highest_filled": -5.22, "lowest_empty": -3.23}}}, "SiO₂": {"is": "amorphous SiO₂ with 4.1 OH per nm²", "note": "This is one patch of 1.5 nm² of one glass, whose sites differ from each other and from other patches'. It has strained small rings, and hollows about 5 Å deep.", "its_form_here": "These are the values of another form of the surface, 0.02 eV below the prepared one in r²SCAN+rVV10, to which it relaxed once a molecule was taken off.", "slab's_band_edges_from_the_vacuum_eV": {"r²SCAN+rVV10": {"highest_filled": -7.92, "lowest_empty": -1.73}, "HSE06-D3(BJ)": {"highest_filled": -8.86, "lowest_empty": -1.55}}}}, "precursor_on_the_clean_surfaces": {"hydroxylated Si": {"whole_molecule": {"held_by": "1 hydrogen bond between its O and the face's H", "shortest_distances_Å": {"its O to the face's H": 2.2}, "binding_energy_eV": {"r²SCAN+rVV10": -0.56, "rev-vdW-DF2": -0.51, "optB88-vdW": -0.68, "HSE06-D3(BJ)": -0.62, "ωB97M-V": -0.61, "spread": "0.17 eV (30%)"}, "vibrations": "calculated", "desorption": {"log10_prefactor_per_second_at_250_C": 17.3, "log10_rate_constant_per_second": {"r²SCAN+rVV10": [12.0, 13.0, "at once"], "rev-vdW-DF2": [12.6, "at once", "at once"], "optB88-vdW": [10.6, 11.9, 12.7], "HSE06-D3(BJ)": [11.3, 12.4, "at once"], "ωB97M-V": [11.4, 12.6, "at once"], "spread": [2.0, null, null]}}}, "fastest_reaction_by_r²SCAN+rVV10_at_250_C": {"equation": "O–H* + Ru(tmm)(CO)₃ → O–Ru(CO)₃(tmm·H)*", "doubts": ["Some of these results are doubtful; see the notes after them."], "sort": "addition of the face's O–H to its tmm ligand and its Ru", "lengths_at_its_top_Å": {"O–H, parting": 0.99, "H–C, forming": 1.87, "Ru–O, forming": 2.68}, "barrier_eV": {"r²SCAN+rVV10": 1.03, "rev-vdW-DF2": 0.98, "optB88-vdW": 0.95, "HSE06-D3(BJ)": 1.11, "ωB97M-V": 1.28, "spread": "0.33 eV (32%)"}, "top_eV": {"r²SCAN+rVV10": 0.46, "rev-vdW-DF2": 0.47, "optB88-vdW": 0.27, "HSE06-D3(BJ)": 0.49, "ωB97M-V": 0.68, "spread": "0.41 eV (89%)"}, "vibrations": "calculated", "log10_prefactor_per_second_at_250_C": 12.2, "notes_on_the_results": {"doubts": ["Its reaction energy is that of a lower form of the product, to which no way was calculated."]}}, "log10_rate_of_the_fastest_reaction_per_site_per_second": {"r²SCAN+rVV10": [-7.1, -6.1, -6.8], "rev-vdW-DF2": [-7.2, -6.7, -7.8], "optB88-vdW": [-4.8, -4.5, -5.8], "HSE06-D3(BJ)": [-7.4, -7.2], "ωB97M-V": [-9.7, -8.0, -7.0]}, "other_reactions": [{"equation": "Si–H* + Ru(tmm)(CO)₃ → Si–Ru(CO)₃(tmm·H)*", "doubts": ["Its top is the highest structure on the lowest way through all that DFT's search calculated, and may be no true saddle."], "r²SCAN+rVV10": {"top_eV": 1.16}}, {"equation": "Ru(tmm)(CO)₃ → Ru(tmm)(CO)₂* + CO", "r²SCAN+rVV10": {"top_eV": 1.17, "reaction_energy_with_the_by_product_in_the_gas_eV": 0.99}}]}, "SiO₂": {"cell": "1.45 nm², 101 atoms before the gas, 1×1 k-points and 540 eV", "whole_molecule": {"held_by": "1 hydrogen bond between its O and the face's H", "shortest_distances_Å": {"its O to the face's H": 2.04}, "bader_charge_of_the_bound_molecule_e": 0.04, "binding_energy_eV": {"rev-vdW-DF2": -0.73, "optB88-vdW": -1.06, "HSE06-D3(BJ)": -0.93, "ωB97M-V": -0.89}, "vibrations": "calculated", "desorption": {"log10_prefactor_per_second_at_250_C": 17.6, "log10_rate_constant_per_second": {"r²SCAN+rVV10": [8.8, 10.5, 11.6], "rev-vdW-DF2": [10.3, 11.7, 12.7], "optB88-vdW": [6.3, 8.5, 9.9], "HSE06-D3(BJ)": [7.9, 9.8, 11.0], "ωB97M-V": [8.4, 10.2, 11.4], "spread": [4.0, 3.2, 2.8]}}}, "fastest_reaction_by_r²SCAN+rVV10_at_250_C": {"equation": "O–H* + Ru(tmm)(CO)₃ → O–Ru(CO)₃(tmm·H)*", "doubts": ["Some of these results are doubtful; see the notes after them."], "sort": "addition of the face's O–H to its tmm ligand and its Ru", "lengths_at_its_top_Å": {"O–H, parting": 1.51, "H–C, forming": 1.3, "Ru–O, forming": 3.41}, "bader_charge_of_the_gas's_atoms_at_its_end_e": 0.73, "barrier_eV": {"r²SCAN+rVV10": 1.03, "rev-vdW-DF2": 0.96, "optB88-vdW": 0.96, "HSE06-D3(BJ)": 1.05, "ωB97M-V": 1.02, "spread": "0.09 eV (9%)"}, "top_eV": {"r²SCAN+rVV10": 0.17, "rev-vdW-DF2": 0.24, "optB88-vdW": -0.1, "HSE06-D3(BJ)": 0.12, "ωB97M-V": 0.13, "spread": "0.34 eV (200%)"}, "vibrations": "calculated", "log10_prefactor_per_second_at_250_C": 12.0, "notes_on_the_results": {"doubts": ["By r²SCAN+rVV10 at 250 °C its product mostly falls back, so its rate rests on the assumed further step, and would be higher if that is quicker.", "Its reaction energy is that of a lower form of the product, to which no way was calculated."]}}, "log10_rate_of_the_fastest_reaction_per_site_per_second": {"r²SCAN+rVV10": [-3.4, -3.8, -5.5], "rev-vdW-DF2": [-4.3, -5.5, -6.9], "optB88-vdW": [-0.3, -2.2, -4.2], "HSE06-D3(BJ)": [-2.8, -4.1, -5.8], "ωB97M-V": [-3.0, -3.0]}, "other_reactions": [{"equation": "Ru(tmm)(CO)₃ → Ru(tmm)(CO)₂* + CO", "doubts": ["Some of these results are doubtful; see the notes after them."], "r²SCAN+rVV10": {"top_eV": 1.03, "reaction_energy_with_the_by_product_in_the_gas_eV": 0.93}, "notes_on_the_results": {"doubts": ["Its saddle is very loose, or another motion's."]}}]}}, "comparison": {"about": "These are calculated steps on ideal slabs, and no forecast of whether or where a film grows, even where the methods agree. A rule that we built on such steps called 22 of 50 published cases of selective deposition rightly (44%), where always saying “no selectivity” gets 25. What follows comes from the same states as the rates above. The precursor's uptake is how often an empty site gains it for at least a second. Where the bound molecule stays that long, every collision is assumed to count, less any that a calculated saddle before that state turns back. Otherwise it's the collisions times the chance of its likeliest reaction that leaves its central atom there. It has a range where a product can fall back or carry that atom off, or where the whole molecule, if it ignored its neighbours, would fill most sites but leaves within a second, as the further step that uses that state up takes a second or no time. Where r²SCAN+rVV10 has a by-product leave within that second, its calculated exit is the further step, and gives no range.", "log10_of_the_precursor's_uptake_on_hydroxylated Si_over_that_on_SiO₂": {"r²SCAN+rVV10": [-3.7, -2.3, "-4.0 to 0.3"], "rev-vdW-DF2": [-2.9, "-3.0 to -1.3", "-4.4 to 1.7"], "optB88-vdW": [-4.5, "-4.0 to -2.3", "-5.1 to 0.5"], "HSE06-D3(BJ)": [-4.5, "-3.8 to -2.3", "-4.8 to 0.4"], "ωB97M-V": [-6.7, -5.0, "-4.5 to -2.4"], "spread": [3.8, 3.7, 4.1]}, "at_250_C": "By r²SCAN+rVV10, on hydroxylated Si the precursor is taken up by reacting (O–H* + Ru(tmm)(CO)₃ → O–Ru(CO)₃(tmm·H)*), at about 10^-6 s⁻¹. On SiO₂ the precursor is taken up by reacting (O–H* + Ru(tmm)(CO)₃ → O–Ru(CO)₃(tmm·H)*), at about 10^-4 s⁻¹. Its calculated uptake is at least tenfold faster on SiO₂ by all 5 methods."}, "run_times": {"about": "Measured hours of all the calculations that this pair draws on, most of which other records share. A card is a GPU.", "programs": ["dft", "dft", "PET-MAD-S 1.6.0", "dft-python", "simple-dftd3 1.7"], "r²SCAN+rVV10": {"core_hours": 552.82, "card_hours": 0.11}, "rev-vdW-DF2": {"core_hours": 14.27}, "optB88-vdW": {"core_hours": 11.92}, "HSE06-D3(BJ)": {"core_hours": 45.73, "card_hours": 0.09}, "ωB97M-V": {"core_hours": 247.69, "card_hours": 0.23}, "searches, and other runs": {"core_hours": 262.18, "card_hours": 0.24}}}